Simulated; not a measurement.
{"formula": "NaOsO3", "space_group": "Pnma", "property": "Bader charges", "method": {"name": "r²SCAN, with Bader's analysis of the density", "program": "our DFT code", "known_error": "In our tests on over 100 crystals, our DFT code's and VASP's mean charges of an element differed by 0.01 e in the median, and by about 0.3 e at most, in perchlorates, where our DFT code's match a calculation with all the electrons."}, "notes": ["A Bader charge is not an oxidation state: in a salt it's usually smaller, and in an alloy it also counts how the atoms share the space.", "Our own script averages the atoms' charges, and gives any maximum of the density on a bond between two like atoms of a non-metal or metalloid to those atoms.", "The values leave out spin–orbit coupling.", "The remaining notes are on the crystal's structure and ground state.", "A real form can lie above another if it is made at high pressure or temperature. DFT can also misrank two forms, as r²SCAN puts rutile above anatase, and hcp Co above bcc.", "With spin–orbit coupling a gap in r²SCAN is usually too narrow, so it needn't be nearer the real one than the gap without.", "The magnetic orders were compared without spin–orbit coupling, which is strong on Os, and can change which is lowest.", "r²SCAN can choose the wrong magnetic order, or give one to a crystal that really has none."], "caution": "The crystal's structure or ground state is in some doubt; see the notes after the results.", "structure": {"cell": {"a": 5.376, "b": 7.562, "c": 5.314}, "sites": [["Na", "4c", 0.0387, 0.25, 0.491], ["Os", "4a", 0, 0, 0], ["O", "4c", 0.4869, 0.25, 0.5813], ["O", "8d", 0.2087, 0.5413, 0.7071]], "relaxed_in": "r²SCAN", "starting_structure": "a calculated one from the Materials Project"}, "values": {"mean_charges_e": {"Na": 0.89, "Os": 2.39, "O": -1.09}, "mean_basin_volumes_Å3": {"Na": 7.5, "Os": 10.6, "O": 12.0}}, "ground_state": {"method": "r²SCAN", "program": "our DFT code", "energy_above_hull_meV_per_atom": 7, "magnetic_order": "antiferromagnetic"}, "notes_on_the_results": {"notes": ["The remaining notes are on the crystal's structure and ground state.", "The crystal lies 7 meV per atom above another structure of this formula, one from our own calculations in space group P2_1/m.", "Without a U, the gap in r²SCAN of a compound with moments on an open d shell can be several times too narrow."]}, "run_times": {"this_property": ["Our DFT code, r²SCAN single point with Bader charges (20 atoms, 200 k-points, spin-polarised): 30 s on 16 vCPUs (AMD EPYC)."]}}